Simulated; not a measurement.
{"formula": "C15H20O2", "space_group": "Cc", "property": "spin–orbit splittings at the band edges", "method": {"name": "r²SCAN with spin–orbit coupling", "program": "dft", "known_error": "In our tests on 11 semiconductors with no atom heavier than tellurium, r²SCAN's split-off energies were typically 5% under the measured ones (in Carrier and Wei, arXiv:cond-mat/0403409), while its gaps are usually too narrow, and its spin splittings have had only one test against measurement (Sakano et al., arXiv:1205.3005)."}, "notes": ["The bands, and so the gap, were made self-consistent with spin–orbit coupling, with no atom moved.", "Coordinates of k are in the reciprocal axes of the conventional cell.", "The remaining notes are on the crystal's structure and ground state.", "In a crystal of molecules, the gap in r²SCAN+rVV10 was typically 35 to 45% narrower than by G₀W₀ in our tests."], "structure": {"cell": {"a": 7.73, "b": 21.056, "c": 8.584, "beta": 111.99}, "sites": [["C", "4a", 0, 0.0215, 0], ["C", "4a", 0.005, 0.2584, 0.1763], ["C", "4a", 0.0368, 0.3894, 0.659], ["C", "4a", 0.072, 0.4313, 0.081], ["C", "4a", 0.0755, 0.3135, 0.1327], ["C", "4a", 0.084, 0.0431, 0.4942], ["C", "4a", 0.095, 0.1727, 0.7654], ["C", "4a", 0.1079, 0.1967, 0.1956], ["C", "4a", 0.1102, 0.3289, 0.6101], ["C", "4a", 0.2362, 0.0616, 0.6565], ["C", "4a", 0.2536, 0.179, 0.7056], ["C", "4a", 0.2635, 0.2971, 0.7521], ["C", "4a", 0.3283, 0.1247, 0.6606], ["C", "4a", 0.3412, 0.2373, 0.7091], ["C", "4a", 0.4896, 0.1277, 0.6235], ["H", "4a", -0.0137, 0.1412, 0.6851], ["H", "4a", 0.0169, 0.1579, 0.1268], ["H", "4a", 0.001, 0.2931, 0.5543], ["H", "4a", 0.0303, 0.2182, 0.7715], ["H", "4a", 0.11, 0.0572, 0.0447], ["H", "4a", 0.1113, 0.4649, 0.1856], ["H", "4a", 0.1463, 0.1524, 0.8918], ["H", "4a", 0.1452, 0.0443, 0.3977], ["H", "4a", 0.151, 0.4224, 0.7209], ["H", "4a", 0.1676, 0.1824, 0.3278], ["H", "4a", 0.1642, 0.3372, 0.5102], ["H", "4a", 0.2002, 0.3107, 0.1037], ["H", "4a", 0.1953, 0.4197, 0.0538], ["H", "4a", 0.2215, 0.201, 0.1503], ["H", "4a", 0.4037, 0.4643, 0.3754], ["H", "4a", 0.4244, 0.4783, 0.5851], ["H", "4a", 0.438, 0.087, 0.0483], ["H", "4a", 0.4737, 0.0438, 0.4722], ["H", "4a", 0.4689, 0.1203, 0.2474], ["H", "4a", 0.4802, 0.4185, 0.9592], ["O", "4a", 0.2866, 0.0274, 0.78], ["O", "4a", 0.3268, 0.3188, 0.894]], "relaxed_in": "r²SCAN+rVV10", "starting_structure": "a measured one from the Crystallography Open Database"}, "values": {"r²SCAN_gap_without_the_coupling_eV": 3.91, "r²SCAN_gap_with_the_coupling_eV": 3.91, "valence_top_at": "zone-boundary point k = (0, 1, 0)", "conduction_bottom_at": "near k = (0.33, 0, 0.25)", "valence_spin_splitting_meV": 0, "valence_spin_splitting_coefficient_α_eV_Å": "under 0.05", "conduction_spin_splitting_meV": 0}, "ground_state": {"method": "r²SCAN+rVV10", "program": "dft", "energy_above_hull_meV_per_atom": 126, "magnetic_order": "none"}, "notes_on_the_results": {"notes": ["Without the coupling, neither edge is a threefold level that lies clear of the other bands, so no split-off energy is given.", "Spins at the valence edge: the band's two branches lie within 1 meV of each other. Near the zone-boundary point k = (0, 1, 0) they have no splitting that is linear in k, or one with a coefficient under 0.05 eV Å.", "Spins at the conduction edge: the band's two branches lie within 1 meV of each other. The edge is a valley away from the k-points at which time reversal makes them meet, so it has no linear coefficient.", "The remaining notes are on the crystal's structure and ground state.", "Its volume ends 6% smaller than in the measured structure from which it began. The calculation leaves out thermal and zero-point expansion."]}, "run_times": {"this_property": ["r²SCAN single point, 2 runs (74 atoms): 14 s (20 k-points) and 14 s (60 k-points) on 16 vCPUs.", "r²SCAN single point with band energies, 3 runs (74 atoms, 20 k-points): from 30 s (bands at 27 k-points) to 54 s (bands at 49 k-points) on 16 vCPUs (Intel Xeon), summing to 2.0 min.", "r²SCAN+SOC single point with band energies (74 atoms, 20 k-points, with a search for the band edges over many further k-points): 4.0 min on 16 vCPUs (Intel Xeon).", "Together these used 1.7 vCPU-hours."]}}